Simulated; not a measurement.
{"formula": "Rb3Ce3MgS8", "space_group": "R-3m", "property": "magnetic ground state among collinear orders", "method": {"name": "r²SCAN+rVV10", "program": "dft", "known_error": "On compounds of Ce, Yb and the actinides in our tests, it told rightly whether a magnet has a net moment or is an antiferromagnet in 29 of 41, and gave moments to 30 of 43 that have no magnetic order. Its competing phases and elements may have used any of our builds. Put on one zero, their energies agreed within 0.13 meV per atom in nine of ten, but about one magnetic run in fifty ended in another state."}, "notes": ["The moments are spins alone, and a site's is that within a sphere whose radius is about 0.4 of its atom's shortest bond.", "The polarisation is averaged over about 0.1 eV.", "r²SCAN leaves the 4f electron of trivalent Ce at the Fermi level, which can make an insulator a metal. A partly filled 4f shell has several states in r²SCAN, and a calculation can end in one that is up to 0.1 eV per atom above the lowest.", "r²SCAN+rVV10 can give a metal moments that are too large, or that the real one lacks, and can choose the wrong order.", "The moment on Ce is the spin alone, without the orbital moment, which opposes the spin and is usually larger."], "caution": "Some of these results are doubtful; see the notes after them.", "values": {"magnetic_order": "ferromagnetic", "kind_of_order_is_decided_in_this_method": false, "net_moment_μB_per_formula_unit": 1.0, "magnetisation_T": 0.027, "site_moments_μB": {"Ce": 0.39}, "spin_polarisation_at_fermi_level_percent": 100, "whole_band_gap_of_the_insulating_spin_eV": 1.92, "list_of_orders": [{"order": "spins opposed in none of the Ce–Ce pairs at 4.05 Å and all at 8.03 Å", "energy_meV_per_magnetic_atom": 0.0}, {"order": "parallel spins", "energy_meV_per_magnetic_atom": 0}, {"order": "spins opposed in 2/3 of the Ce–Ce pairs at 4.05 Å and 1/3 at 8.03 Å", "energy_meV_per_magnetic_atom": 4.9}, {"order": "spins opposed in 2/3 of the Ce–Ce pairs at 4.05 Å and 2/3 at 8.03 Å", "energy_meV_per_magnetic_atom": 5.0}]}, "structure": {"cell": {"a": 8.104, "c": 23.044}, "sites": [["Rb", "9d", 0.5, 0, 0.5], ["Ce", "9e", 0.5, 0, 0], ["Mg", "3a", 0, 0, 0], ["S", "6c", 0, 0, 0.2674], ["S", "18h", 0.1638, 0.8362, 0.0616]], "relaxed_in": "r²SCAN+rVV10", "starting_structure": "a calculated one from the Alexandria database"}, "ground_state": {"method": "r²SCAN+rVV10", "program": "dft", "energy_above_hull_meV_per_atom": 57}, "notes_on_the_results": {"notes": ["By their coarse meshes of k-points, the list's energies can be several meV off.", "The magnetic order is undecided, since the lowest states are too close to rank with confidence. One of them has opposed spins and no net moment, and the values are for another.", "This is the lowest state found from five collinear starts. The list's distances and energies, per Ce, are from rougher runs with fewer k-points, on the structure relaxed from parallel spins. With the full k-points, and relaxed only where that promised a gain, the best other state lies within 0.1 meV per Ce of it. The list leaves out the state without moments, which lies at +87.", "The ground state's Fermi level lies less than 0.1 eV above a gap of about 1.1 eV, with 1 electron between them for every 15 atoms, and less than 0.1 eV below a gap of about 0.4 eV, with 2 holes between them for every 15 atoms. It is a half-metal, with its gap in the minority spin."]}}